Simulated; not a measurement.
{"formula": "Pb4Bi2S7", "space_group": "R-3m", "property": "refractive index and optical absorption", "method": {"name": "r²SCAN with spin–orbit coupling, by independent particles, with the shift that would give HSE06's gap without the coupling, and without excitons, local fields or phonons", "program": "dft", "known_error": "In our tests it missed 15 measured gaps of compounds of Tl, Pb or Bi by 0.4 eV on average, mostly too low, and eight refractive indices were 4% too high."}, "notes": ["Each transition is smeared by 0.1 eV, which limits how well an onset is placed.", "Local fields would lower the index and the absorption most for light polarised perpendicular to its layers. In our tests on four layered semiconductors, that index less the one within the layers was 0.2 to 0.6 too high, so a large birefringence may be half the real one, and a small one many times too small or of the wrong sign.", "The remaining notes are on the crystal's structure and ground state.", "The ground state's two gaps alone don't show whether spin–orbit coupling has inverted the bands.", "Without spin–orbit coupling, the gap in r²SCAN+rVV10 of a compound of Pb, Bi or Po can be far wider than the real one, as it is in PbTe and Bi₂Te₃.", "With spin–orbit coupling a gap in r²SCAN+rVV10 is usually too narrow, unless the bands are inverted, so it needn't be nearer the real one than the gap without."], "caution": "Some of these results are doubtful; see the notes after them.", "structure": {"cell": {"a": 4.122, "c": 69.264}, "sites": [["Pb", "6c", 0, 0, 0.076], ["Pb", "6c", 0, 0, 0.308], ["Bi", "6c", 0, 0, 0.4609], ["S", "3a", 0, 0, 0], ["S", "6c", 0, 0, 0.1472], ["S", "6c", 0, 0, 0.2322], ["S", "6c", 0, 0, 0.3839]], "relaxed_in": "r²SCAN+rVV10", "starting_structure": "a calculated one, made by putting other elements into a structure from the Materials Project or the Crystallography Open Database and relaxing it with the learned potential PET-OMat"}, "values": {"refractive_index_at_long_wavelengths": 4.2, "electronic_permittivity": 17.6, "refractive_index_at_589_nm": 4.5, "refractive_index_at_589_nm_by_polarisation": {"across c": 4.54, "along c": 4.42}, "birefringence_at_long_wavelengths": 0.197, "birefringence_at_589_nm": 0.121, "abbe_number": null, "onset_of_direct_absorption_at_1_per_μm_eV": 0.54, "onset_above_band_gap_eV": 0.0, "onset_of_direct_absorption_at_10_per_μm_eV": 1.5, "direct_absorption_at_589_nm_per_μm": 34, "efficiency_of_an_ideal_solar_cell_0.5_μm_thick_by_direct_absorption_percent": 15.9}, "ground_state": {"method": "r²SCAN+rVV10", "program": "dft", "energy_above_hull_meV_per_atom": 18, "magnetic_order": "none"}, "notes_on_the_results": {"notes": ["Every transition is moved up by 0.17 eV, which without the coupling would make the least direct gap 1.01 eV, as in HSE06. The coupling narrows r²SCAN's least direct gap by 0.46 eV, to 0.37 eV, which the shift makes 0.54 eV. It narrows r²SCAN's band gap by 0.47 eV, and the same change turns the 1.01 eV in HSE06 into 0.54 eV.", "All polarisations reach 1 per μm together, at 0.54 eV.", "Up to 8 eV, the mean ε₂, smoothed by 0.1 eV, has a peak of 26 at 3.2 eV.", "Light of 589 nm lies above the direct gap, so the index there is the real part of a complex one, which we haven't tested and which can change fast with the wavelength. The mean index rises by 0.0321 from 656 to 486 nm, for an Abbe number of 108.8, which doesn't count, since the crystal absorbs at or near those wavelengths.", "Sunlight (AM1.5G) offers 65.5 mA/cm² above the band gap of 0.54 eV, of which a film 500 nm thick on a mirror, with no reflection at its front, absorbs 63.0. With only the radiative loss of a perfect absorber with that gap, a film's efficiency would be 15.9%.", "Without the coupling, by the same functional and shift, absorption would reach 1 per μm at 1.21 eV, which is 0.20 eV above its band gap of 1.01 eV; the spread between polarisations would be 0.19 eV; at 589 nm the absorption would be 14 per μm and the index 4.65; a film's efficiency would be 27.2%."]}, "run_times": {"this_property": ["r²SCAN single point, 2 runs (13 atoms): 8 s (169 k-points) and 21 s (49 k-points) on 4 vCPUs.", "r²SCAN single point with band energies (13 atoms, 100 k-points, bands at 48 k-points): 9 s on 16 vCPUs (AMD EPYC).", "r²SCAN single point with band energies (13 atoms, 100 k-points, bands at 4 k-points): 10 s on 4 vCPUs (Intel Xeon Platinum 8488C).", "HSE06 single point with band energies (13 atoms, 49 k-points, bands at 5 k-points): 36 s on 16 vCPUs (AMD EPYC).", "r²SCAN+SOC single point with band energies (13 atoms, 49 k-points, with a search for the band edges over many further k-points): 10 s on 16 vCPUs (AMD EPYC).", "r²SCAN+SOC ground state and band symmetries (13 atoms, 6×6×6 k-mesh): 73 s on 16 vCPUs (AMD EPYC).", "r²SCAN+SOC single point with independent-particle optics (13 atoms, 100 k-points, 2,700-point k-mesh for the optics, 252 bands): 5.4 min on 16 vCPUs (AMD EPYC).", "r²SCAN single point with independent-particle optics (13 atoms, 100 k-points, 2,700-point k-mesh for the optics, 126 bands): 46 s on 16 vCPUs (AMD EPYC).", "r²SCAN single point with independent-particle optics (13 atoms, 121 k-points, 126 bands, k·p interpolation between the k-points): 76 s on 4 vCPUs (Intel Xeon).", "Together these used 2.3 vCPU-hours."]}}